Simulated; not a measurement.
{"formula": "La3TiSe6", "space_group": "Cmc2_1", "property": "band gap", "method": {"name": "HSE06, without phonons or spin–orbit coupling", "program": "dft", "known_error": "In our tests on 44 magnetic insulators of 3d metals, HSE06 missed the measured gap, mostly an edge of absorption, by 0.7 eV on average, and was usually too wide."}, "notes": ["The least direct gap is taken within one spin.", "HSE06's band edges were sought on its k-mesh, at points where the ground state's bands lie at or near their edges, and where its own levels pointed to a narrower gap. So a place that symmetry doesn't fix is usually taken from those bands, and is only rough.", "HSE06 can hold up moments and open a false gap in a compound that is really a metal, as many with one d electron or a mixed valence are.", "Coordinates of k are in the reciprocal axes of the conventional cell.", "The remaining notes are on the crystal's structure and ground state.", "r²SCAN+rVV10 can choose the wrong magnetic order, or give one to a crystal that really has none."], "caution": "The crystal's structure or ground state is in some doubt; see the notes after the results.", "structure": {"cell": {"a": 11.615, "b": 14.354, "c": 7.078}, "sites": [["La", "4a", 0, 0.101, 0], ["La", "8b", 0.183, 0.4004, 0.0823], ["Ti", "4a", 0, 0.301, 0.6223], ["Se", "4a", 0, 0.2787, 0.2742], ["Se", "4a", 0, 0.4603, 0.7713], ["Se", "8b", 0.1619, 0.0271, 0.2915], ["Se", "8b", 0.1655, 0.2369, 0.7941]], "relaxed_in": "r²SCAN+rVV10", "starting_structure": "a calculated one from the Alexandria database"}, "values": {"band_gap_eV": 1.59, "gap_type": "indirect", "valence_top_at": "Γ", "conduction_bottom_at": "near k = (0, 0, 0.33)", "least_direct_gap_eV": 1.73, "least_direct_gap_at": "Γ", "sizes_of_the_largest_moments_within_atomic_spheres_μB": {"Ti": 0.81}}, "ground_state": {"method": "r²SCAN+rVV10", "program": "dft", "energy_above_hull_meV_per_atom": 106, "band_gap_eV": 0.43, "magnetic_order": "ferromagnetic", "kind_of_order_is_decided_in_this_method": false}, "notes_on_the_results": {"notes": ["At their nearest, the two edges' k-points lie 0.30 Å⁻¹ apart.", "Both edges belong to the majority spin.", "The remaining notes are on the crystal's structure and ground state.", "The magnetic order is undecided, since an order that lay near or below parallel spins in rougher runs has no final run on this structure.", "A distortion to a lower symmetry shifts atoms by up to 0.06 Å, which is averaged out in the structure that is given."]}, "run_times": {"this_property": ["HSE06 single point with band energies (20 atoms, 18 k-points, bands at 10 k-points, spin-polarised): 4.5 min on 32 vCPUs (Intel Xeon)."]}}